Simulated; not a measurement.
{"formula": "Ba8RhPt2Au", "space_group": "P2/m", "property": "orbital make-up of the electronic states", "method": {"name": "r²SCAN, with Löwdin's projections of the states", "program": "our DFT code", "known_error": "In our tests on 61 crystals, our DFT code and VASP agreed within 0.05 eV on a centre and 1 point on a share nine times in ten, but another choice of orbitals often changes a share by 10 to 60% of itself, and typically moves a centre by 0.1 eV, or by 0.3 for an early metal's d and 0.7 for a metal's p."}, "notes": ["Our DFT code projects the states on free atoms' orbitals, made orthogonal by Löwdin's method, and our own script averages over energy, so counts and shares are approximate.", "A shell's centre is the mean energy of the middle 80% of its filled states, over all its element's atoms, and its marks are the means around their 10% and 90% points. Its count includes its share of the bonds, so a formally empty shell has one too.", "Energies are from the Fermi level, and states are counted down to −12 eV, or −17 for Ba 5p. A shell may have gaps between its marks, so its centre is a mean and needn't be a level. Weight in a distant band can pull a mark far out, and the centre too.", "Densities of states are of both spins, and are converged to about 5%, except beside narrow peaks and in dips. Those at the Fermi level are averaged over about 0.1 eV, so beside a steep edge they take in its tail.", "The rest of the states lies in shells that aren't named, such as most elements' outer s, or in no orbital, as between the atoms. Most metals' empty p shells aren't projected on, so their neighbours' counts and shares take in part of that weight.", "The empty d shell of Ba is projected on for the shares, and not for the counts.", "The d shell of Ba is wide enough to take in part of the neighbours' states, so its weight at the Fermi level can be too high.", "These states are calculated without spin–orbit coupling, which would split Au 5d, Ba 5p and Pt 5d."], "structure": {"cell": {"a": 7.524, "b": 9.318, "c": 7.563, "beta": 90.47}, "sites": [["Ba", "2m", 0.2845, 0, 0.698], ["Ba", "2n", 0.3012, 0.5, 0.6819], ["Ba", "4o", 0.2107, 0.2362, 0.1935], ["Rh", "1a", 0, 0, 0], ["Pt", "2l", 0.5, 0.2461, 0.5], ["Au", "1b", 0, 0.5, 0]], "relaxed_in": "r²SCAN", "starting_structure": "a calculated one from the Alexandria database"}, "values": {"filled_shells": {"Ba 5p": {"electrons_per_atom": 6.0, "centre_eV": -14.13, "lower_mark_eV": -14.4, "upper_mark_eV": -13.9}, "Rh 4d": {"electrons_per_atom": 9.1, "centre_eV": -1.63, "lower_mark_eV": -1.8, "upper_mark_eV": -1.4}, "Pt 5d": {"electrons_per_atom": 9.5, "centre_eV": -2.87, "lower_mark_eV": -3.0, "upper_mark_eV": -2.7}, "Au 5d": {"electrons_per_atom": 9.8, "centre_eV": -4.8, "lower_mark_eV": -4.9, "upper_mark_eV": -4.7}}, "states_at_the_fermi_level_per_eV_per_atom": 0.35, "mean_states_per_eV_per_atom_in_ranges_from_the_fermi_level": {"−1.5 to 0 eV": 0.64, "−0.3 to 0 eV": 0.41, "0 to 0.3 eV": 0.41, "0 to 1.5 eV": 1.15}, "shares_at_the_fermi_level_percent": {"Ba 5d": 63, "Rh 4d": 2, "Pt 5d": 2, "the rest": 33}, "states_at_the_fermi_level_per_eV_per_atom_of_its_element": {"Ba 5d": 0.33, "Rh 4d": 0.087, "Pt 5d": 0.035, "Au 5d": 0.01}}, "ground_state": {"method": "r²SCAN", "program": "our DFT code", "energy_above_hull_meV_per_atom": 1, "magnetic_order": "none"}, "notes_on_the_results": {"notes": ["Within 1.5 eV of the Fermi level the density of states, per eV and atom and averaged over about 0.1 eV, is highest (2.01) at the lower end of that range. Within 1.5 eV of the Fermi level it is lowest (0.020) at −1.05 eV."]}, "run_times": {"this_property": ["Our DFT code, r²SCAN single point with density of states, 2 runs (12 atoms, 100 k-points, 567-point k-mesh for the density of states): 65 to 71 s each on 16 vCPUs (AMD EPYC).", "Of these, the runs added for the analysis of the shells (methods run: r²SCAN) used 17 vCPU-minutes.", "Of these, the runs added for the analysis of the Fermi level (methods run: r²SCAN) used 19 vCPU-minutes.", "A calculation may also rest on runs that weren't added for it."]}}